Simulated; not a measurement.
{"formula": "Sr3O(CO4)", "space_group": "I4/mcm", "property": "point defect", "of": {"defect": "F on O's site", "site": ["O", "4c", 0, 0, 0]}, "method": {"name": "DD-RSH-CAM supercell at one k-point, with the atoms held where r²SCAN left them after a search in PBEsol, and corrected for its size", "program": "VASP 6.6.1, with our DFT code for the band gap and the permittivities, and pydefect 0.10.1 for the correction", "known_error": "Seventeen donors' levels were 0.19 eV from measured ones on average, but the six deeper than 0.1 eV were 0.4 off and the worst 1.7."}, "notes": ["Charges from +1 to −1 were calculated, in a supercell of 72 atoms whose images lie 9.6 Å apart. There, at one mean-value k-point, away from Γ, VASP relaxed twelve defect structures with PBEsol, and then, with r²SCAN, the best at each charge that the defect held. A relaxation stops, often at its first step in the second functional, once it is predicted to gain under 4 meV more in the first or 8 meV in the second, and that gain is counted. One that runs out of steps may have up to 50 meV left. The size correction (after Kumagai and Oba) uses a static permittivity of 13.6 to 17.1 by axis. Of two sites it is on the one that is lowest at a charge of +1, by 0.18 eV in PBEsol. Its other charges were started only there, and on another site its levels may differ.", "Only the nearest neighbours are listed, so longer bonds may be left out.", "In our tests on nine oxides of Zn, Cd or main-group metals, DD-RSH-CAM's gap was always wider than the measured one, by 0.7 eV on average. So this gap may be too wide, and levels may lie nearer one edge or both than is given.", "The remaining notes are on the crystal's structure and ground state.", "The gap in r²SCAN is typically 20 to 30% too narrow, by our tests."], "caution": "Some of these results are doubtful; see the notes after them.", "structure": {"cell": {"a": 6.816, "c": 10.023}, "sites": [["Sr", "4a", 0, 0, 0.25], ["Sr", "8h", 0.1814, 0.6814, 0], ["C", "4b", 0, 0.5, 0.25], ["O", "4c", 0, 0, 0], ["O", "16l", 0.1182, 0.6182, 0.3328]], "relaxed_in": "r²SCAN", "starting_structure": "a guess, made by putting other elements into a known structure and scaling its cell"}, "values": {"host_band_gap_eV": 8.37, "stable_charges": [1, 0], "further_charges_may_be_stable": true, "transition_levels": [{"charges": "+1/0", "above_valence_band_eV": 7.28, "below_conduction_band_eV": 1.09}]}, "ground_state": {"method": "r²SCAN", "program": "our DFT code", "energy_above_hull_meV_per_atom": 71, "magnetic_order": "none"}, "notes_on_the_results": {"notes": ["VASP then ran DD-RSH-CAM on two of the defect's structures and on the perfect cell, with the atoms held. Those are the states that were stable in r²SCAN or might become so, and the hybrid hasn't tested any other charge. The valence-band top is the perfect cell's highest level, moved by r²SCAN's step from its k-point to the true top, and the gap of 8.4 eV is DD-RSH-CAM's by our DFT code. DD-RSH-CAM's share of exact exchange falls from 100% at short range to 30% at long range, which is the inverse of the crystal's electronic permittivity, and is half way between at 0.3 Å.", "As the Fermi level rises through the gap, the defect's charge goes from +1 to 0. (+1/0) lies 7.28 eV above the valence-band top and 1.09 eV below the conduction-band bottom. No negative state was found to be stable in the gap (but no starting structure put a second electron into the first one's distortion).", "Counting from the valence-band top, the study from r²SCAN's energies, in HSE06's gap of 6.6 eV, has (+1/0) at 5.80 eV. That puts (+1/0) 0.78 eV below HSE06's conduction-band bottom. That study's energy at a charge of 0 isn't plain r²SCAN's, whose self-interaction tends to spread a carrier. The trapped electron's energy is taken from its orbital, as calculated in the same structure without that carrier. Not all of that study's levels are settled.", "At a charge of +1, it has 6 Sr at 2.57 Å and 6 O at 3.02 to 3.12 Å, where O had 6 Sr at 2.50 Å and 6 O at 3.20 Å. At a charge of 0, with one unpaired electron and 80% of the atoms' spin on three Sr, it has 6 Sr at 2.43 to 2.74 Å, where O had 6 Sr at 2.50 Å, and lies 0.3 Å off the site.", "With self-interaction taken out, the study in r²SCAN traps an electron 0.78 eV from the conduction-band bottom, at a charge of 0. Methods can differ by half an eV or more on such a carrier, even on one structure.", "At a charge of −1 the extra electrons spread widely from each of the search's usual starting structures that settled in PBEsol, whose conduction band lies too low. So four distorted starting structures were relaxed again at a k-point where that band lies 0.36 eV higher. None gave a settled structure with those electrons localised in the gap. A DX centre isn't ruled out."]}, "run_times": {"this_property": ["Our DFT code, r²SCAN DFPT permittivity and Born charges with their ground state (18 atoms, 75 k-points, further k-points of its own for the field's response): 9 s on 16 vCPUs (Intel Xeon).", "Our DFT code, RPA@r²SCAN dielectric matrix at one q-point with its ground state (18 atoms, 4 k-points, 971 empty bands, 150 eV screening cutoff): 32 s on 16 vCPUs (Intel Xeon).", "Our DFT code, DD-RSH-CAM single point (18 atoms, 3×3×3 k-mesh): 23 s on 16 vCPUs (Intel Xeon).", "Our DFT code, DD-RSH-CAM's screened stand-in single point with band energies (18 atoms, 3×3×3 k-mesh, bands at 2 k-points): 47 s on 16 vCPUs (Intel Xeon).", "Our DFT code, r²SCAN single point (18 atoms, 75 k-points): 6 s on 4 vCPUs (Intel Xeon).", "Our DFT code, HSE06 single point with band energies (18 atoms, 3×3×3 k-mesh, bands at 2 k-points): 27 s on 16 vCPUs (AMD EPYC).", "Our DFT code, r²SCAN single point with band energies (18 atoms, 75 k-points, bands at 4 k-points): 13 s on 4 vCPUs (Intel Xeon).", "Our DFT code, r²SCAN DFPT Γ-point phonons, permittivity and Born charges with their ground state (18 atoms, 75 k-points, further k-points of its own for the field's response): 41 s on 16 vCPUs (Intel Xeon).", "pydefect, finite-size charge corrections, 19 runs: 1 to 6 s each on 4 vCPUs (AMD EPYC), summing to 60 s.", "Its runs, timed or not, include those on the perfect crystal, and the semilocal search for the defect's structures."]}}